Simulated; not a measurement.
{"formula": "La2PtSn3", "space_group": "Pmm2", "property": "electric field gradients and quadrupole couplings", "method": {"name": "r²SCAN", "program": "dft", "known_error": "These runs use's own PAW data, which differ from the ground state's."}, "notes": ["The gradients are for atoms at rest. Vzz is the tensor's principal value of largest size. A coupling is the size of eQVzz/h, for the isotope's tabulated quadrupole moment Q (Stone, IAEA, INDC(NDS)-0833, 2021). A site's number counts its element's sites in the structure's order.", "Spin–orbit coupling is left out, which can move the gradients at and beside Pt and Sn. In our tests it moved some heavy elements' by next to nothing, and Bi's in Bi₂Se₃ by over half.", "We haven't compared a gradient at Pt with measurement, so the known error doesn't cover it."], "structure": {"cell": {"a": 4.399, "b": 4.804, "c": 7.933}, "sites": [["La", "1a", 0, 0, 0], ["La", "1b", 0, 0.5, 0.4786], ["Pt", "1c", 0.5, 0, 0.2967], ["Sn", "1c", 0.5, 0, 0.6271], ["Sn", "1d", 0.5, 0.5, 0.1662], ["Sn", "1d", 0.5, 0.5, 0.8123]], "relaxed_in": "r²SCAN", "starting_structure": "a calculated one from the Alexandria database"}, "values": {"sites": {"La1": {"Vzz_1e21_V_per_m2": 3.48, "asymmetry": 0.27, "isotope": "139La", "quadrupole_coupling_size_MHz": 17.3, "highest_NQR_line_MHz": 3.69}, "La2": {"Vzz_1e21_V_per_m2": -1.38, "asymmetry": 0.53, "isotope": "139La", "quadrupole_coupling_size_MHz": 6.88, "highest_NQR_line_MHz": 1.43}, "Pt": {"Vzz_1e21_V_per_m2": 25.4, "asymmetry": 0.53, "Vzz_axis": "along a"}, "Sn1": {"Vzz_1e21_V_per_m2": 16.0, "asymmetry": 0.39}, "Sn2": {"Vzz_1e21_V_per_m2": 17.3, "asymmetry": 0.33}, "Sn3": {"Vzz_1e21_V_per_m2": 12.4, "asymmetry": 0.79}}}, "ground_state": {"method": "r²SCAN", "program": "dft", "energy_above_hull_meV_per_atom": 63, "magnetic_order": "none"}, "notes_on_the_results": {"notes": ["By Löwdin's projections in the DFT code, Pt's d orbitals hold 9.10 electrons, and dxy + dx²−y² − (dxz + dyz)/2 − dz² is −0.11, with z along the axis of Vzz. These counts move charge from anions to cations, so they compare only between sites with like neighbours, and to about 0.03 electron. A positive imbalance makes Vzz more positive, but uneven p orbitals, which aren't counted, often outweigh it.", "The gradient at Pt is what is left of large parts that cancel.", "At La1, La2, Sn1, Sn2 and Sn3, a coarser mesh of k-points may change the gradient by up to a quarter, or by 0.04 × 10²¹ V/m² where it is small."]}, "run_times": {"this_property": ["r²SCAN single point with electric field gradients (6 atoms, 2,352 k-points): 2.2 min on 4 vCPUs (Intel Xeon).", "r²SCAN single point with electric field gradients on a coarser k-mesh as a check (6 atoms, 1,100 k-points): 43 s on 4 vCPUs (Intel Xeon).", "r²SCAN single point (6 atoms, 540 k-points): 58 s on 4 vCPUs (Intel Xeon).", "Together these used 15 vCPU-minutes."]}}